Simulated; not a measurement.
{"formula": "MgAgGa2", "space_group": "C2/c", "property": "plasma frequency and Fermi velocity", "method": {"name": "r²SCAN", "program": "The DFT code and BoltzTraP2 26.3.1", "known_error": "In our tests on 28 metals, its plasma frequencies missed the measured ones by 13% in the median and were mostly too high, most of all in the magnets Fe and FeSn, at 1.7 and 2.6 times the measured."}, "notes": ["BoltzTraP2 interpolated the bands from 7886 irreducible k-points. The sums over the Fermi surface are at 300 K, without spin–orbit coupling. The plasma frequency is Drude's, unscreened. All electrons are taken to have one mean free path λ, which isn't calculated. Correlations that make electrons heavier are left out."], "values": {"plasma_frequency_eV": 6.27, "rms_fermi_velocity_1e5_m_per_s": 9.62, "resistivity_times_mean_free_path_1e-16_ohm_m2": 12.7, "lowest_plasma_frequency_eV": 5.71, "highest_plasma_frequency_eV": 7.04, "resistivity_times_mean_free_path_along_best_axis_1e-16_ohm_m2": 10.6, "resistivity_times_mean_free_path_along_worst_axis_1e-16_ohm_m2": 15.0}, "structure": {"cell": {"a": 5.087, "b": 12.406, "c": 5.475, "beta": 119.43}, "sites": [["Mg", "4e", 0, 0.1332, 0.25], ["Ag", "4e", 0, 0.7387, 0.25], ["Ga", "8f", 0.179, 0.4216, 0.1295]], "relaxed_in": "r²SCAN", "starting_structure": "a calculated one from the Alexandria database"}, "ground_state": {"method": "r²SCAN", "program": "dft", "energy_above_hull_meV_per_atom": 93, "magnetic_order": "none"}, "notes_on_the_results": {"notes": ["The plasma frequency is 7.04 eV at 3° from a, 5.99 along b and 5.71 at 3° from the normal to the ab plane, with a root mean square of 6.27. On their own k-mesh, these sums have 0.31 states per eV and atom at the Fermi level.", "The resistivity times λ is 10.6 × 10⁻¹⁶ Ω m² at 5° from a, 13.3 along b and 15.0 at 5° from the normal to the ab plane, with a harmonic mean of 12.7.", "The remaining notes are on the crystal's structure and ground state.", "Another structure of this formula, one from Alexandria in space group Fmmm, lies 35 meV per atom below the crystal."]}, "run_times": {"this_property": ["r²SCAN single point with band energies, 14 runs (8 atoms, 336 k-points): from 6 s (bands at 320 k-points) to 53 s (bands at 1,577 k-points) on 16 vCPUs, summing to 5.8 min.", "BoltzTraP2, band interpolation and Boltzmann transport, 4 runs (8 atoms, 6 bands): from 12 s (455 irreducible k-points) to 57 s (3,088 irreducible k-points) on 4 vCPUs (AMD EPYC), summing to 94 s.", "BoltzTraP2, band interpolation and Boltzmann transport (8 atoms, 6 bands, 7,886 irreducible k-points): 2.5 min on 32 vCPUs (Intel Xeon).", "Together these used 3.0 vCPU-hours."]}}